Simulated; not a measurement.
{"formula": "K2Mg(CO3)2", "space_group": "R-3m", "property": "the elastic constants, and the bulk, shear and Young's moduli", "method": {"name": "small strains, starting from the crystal as relaxed in r²SCAN", "program": "VASP 6.6.1", "run_in": "r²SCAN", "as_run": ["VASP strained the relaxed crystal, in r²SCAN."], "by_quantity": ["bulk modulus: r²SCAN, Hill's mean"], "in_general": "The cell is strained slightly along each independent direction, its atoms are relaxed, and the elastic constants are read from the stresses, in the ground state's own method and magnetic order. The moduli are Hill's means for a dense polycrystal at 0 K. They say how a perfect crystal gives at first, and nothing of when it yields or breaks. Our DFT code, VASP or ABINIT gives the forces and stresses, and our own scripts fit the constants to them. Outside our DFT code they also relax the atoms, and they correct VASP's stress for its cutoff."}, "notes": ["VASP strained the relaxed crystal, in r²SCAN."], "caution": "Some of these results are doubtful; see the notes after them.", "values": {"bulk_modulus_in_GPa": 65, "shear_modulus_in_GPa": 28, "Young's_modulus_in_GPa": 73}, "structure": {"cell": {"a": 5.147, "c": 17.174}, "sites": [["K", "6c", 0, 0, 0.2103], ["Mg", "3a", 0, 0, 0], ["C", "6c", 0, 0, 0.4039], ["O", "18h", 0.1445, 0.8555, 0.5948]], "relaxed_in": "r²SCAN", "starting_structure": "a calculated one from the Materials Project"}, "notes_on_the_results": {"notes": ["Elastic constants in GPa (atoms relaxed under strains of about 1%, x along a and y in the plane of a and b): C₁₁ = 182, C₁₂ = 56.2, C₁₃ = 31.9, C₃₃ = 64.8, C₄₄ = 9.8, C₁₄ = 1.0.", "A polycrystal, by Hill's mean: bulk modulus 65.0 GPa, shear modulus 27.8 GPa, Young's modulus 73.0 GPa, Poisson's ratio 0.31. The crystal is so anisotropic that the mean is only a rough guide, since Reuss's and Voigt's bounds put the shear modulus between 18.6 and 37.0 GPa."]}, "run_times": {"this_calculation": ["The learned potential PET-OMat, finite-difference Hessian to precondition DFT's relaxation, 5 runs (11 atoms): 15 to 19 s each on 4 vCPUs (AMD EPYC), summing to 86 s.", "VASP, r²SCAN relaxation in a fixed cell for the elastic constants, 5 runs (11 atoms, 196 k-points): from 3.1 min (2 steps) to 13 min (4 steps) on 16 vCPUs (AMD EPYC), summing to 37 min.", "Together these used 9.9 vCPU-hours."]}}